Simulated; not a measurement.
{"formula": "Na3MoO4Cl", "space_group": "P4/nmm", "property": "an insulator's quasiparticle gap, as photoemission measures it", "method": {"name": "G₀W₀, starting from the crystal as relaxed in r²SCAN", "program": "dft", "settings": {"start": "HSE06"}, "as_run": ["G₀W₀ from HSE06, by the DFT code, on the structure that r²SCAN relaxed in the DFT code, with the screening's full dependence on frequency and without spin–orbit coupling or phonons."], "by_quantity": ["band gap, least direct gap: G₀W₀ from HSE06"], "in_general": "One step of many-body perturbation theory corrects a starting functional's band edges for screened exchange and correlation. Excitons, phonons and spin–orbit coupling, which usually lower absorption edges, are left out. Started from r²SCAN it averaged 0.1 eV above 24 simple solids' measured gaps, and started from HSE06 0.3, scattering by 0.2. From r²SCAN, shallow filled d levels left gaps too narrow, by 1.4 eV in CuCl and 0.5 in ZnO, probably partly because our basis is incomplete. The DFT code calculates the quasiparticle levels. Our own scripts extrapolate them in plane waves and k-points, interpolate the corrections onto the crystal's denser bands, and for heavy atoms may estimate spin–orbit coupling from its effect in r²SCAN."}, "notes": ["G₀W₀ from HSE06, by the DFT code, on the structure that r²SCAN relaxed in the DFT code, with the screening's full dependence on frequency and without spin–orbit coupling or phonons."], "structure": {"origin_choice": 2, "cell": {"a": 7.456, "c": 5.304}, "sites": [["Na", "2c", 0.25, 0.25, 0.3566], ["Na", "4d", 0, 0, 0], ["Mo", "2b", 0.75, 0.25, 0.5], ["O", "8i", 0.25, 0.5602, 0.299], ["Cl", "2c", 0.25, 0.25, 0.8415]], "relaxed_in": "r²SCAN", "starting_structure": "a measured one from the Crystallography Open Database"}, "values": {"band_gap_by_G₀W₀_from_HSE06_in_eV": 7.86, "least_direct_gap_by_G₀W₀_from_HSE06_in_eV": 7.87, "excess_of_the_least_direct_gap_over_the_band_gap_by_G₀W₀_from_HSE06_in_eV": 0.02}, "notes_on_the_results": {"notes": ["Band gap by G₀W₀: 7.86 eV, indirect, from A to Γ. The least direct gap is 7.87 eV, at Γ. Other k-points, in another valley or along a flat band, lie so near an edge in energy that whether the gap is direct is too close to tell. Taken at face value, the valence band is 0.02 eV lower at Γ than at A. In r²SCAN the valence-band top is at Z, where G₀W₀'s band is too near its own top to tell which is higher.", "In HSE06, G₀W₀'s two edge states lie 5.96 eV apart. That is 0.07 eV more than HSE06's gap, so they aren't both HSE06's own band edges. With bare exact exchange in place of HSE06's exchange and correlation they would lie 14.9 eV apart, so screening takes back 7.1 eV. The quasiparticles' weights Z are 0.79 at the top and 0.84 at the bottom.", "Convergence: 16 k-points, with the screening and the empty bands cut off at 100 eV, give an unconverged 7.71 eV. Extrapolating the mesh, from 8 and 16 points, changes that by 0.00 eV. Extrapolating the basis, by runs with harder PAW files and cutoffs of up to 260 eV on a coarser mesh, from r²SCAN, and by a remainder that is fitted to higher cutoffs in small cells, changes it by +0.15 eV. The numerical error is about ±0.06 eV, mostly from the basis.", "Spin–orbit coupling changes r²SCAN's gap by under 0.02 eV."], "on_the_method": {"caveats": ["The numerical error is about ±0.06 eV, mostly from the basis."], "uncertainty_of_the_calculation": {"band gap": "0.06 eV"}}}, "run_times": {"this_calculation": ["G₀W₀@HSE06 quasiparticle energies with their ground state (18 atoms, 8 k-points, 742 bands, 100 eV screening cutoff): 64 s on 4 vCPUs (AMD EPYC).", "G₀W₀@HSE06 quasiparticle energies with their ground state (18 atoms, 16 k-points, 742 bands, 100 eV screening cutoff): 60 s on 16 vCPUs (AMD EPYC).", "G₀W₀@r²SCAN quasiparticle energies with their ground state, 3 runs (18 atoms, 2 k-points): from 10 s (742 bands, 100 eV screening cutoff) to 37 s (1,491 bands, 165 eV screening cutoff) on 4 vCPUs (AMD EPYC), summing to 66 s.", "G₀W₀@r²SCAN quasiparticle energies with their ground state (18 atoms, 2 k-points, 2,879 bands, 260 eV screening cutoff): 48 s on 16 vCPUs (Intel Xeon).", "r²SCAN single point with band energies (18 atoms, 45 k-points, bands at 2 k-points): 6 s on 4 vCPUs (AMD EPYC).", "r²SCAN+SOC single point with band energies (18 atoms, 45 k-points, with a search for the band edges over many further k-points): 14 s on 16 vCPUs (Intel Xeon).", "Together these used 42 vCPU-minutes."]}}